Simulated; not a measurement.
{"formula": "LaAg4Sn", "space_group": "F-43m", "property": "Bader charges", "method": {"name": "r²SCAN, with Bader's analysis of the density", "program": "our DFT code", "known_error": "In our tests on over 100 crystals, our DFT code's and VASP's mean charges of an element differed by 0.01 e in the median, and by about 0.3 e at most, in perchlorates, where our DFT code's match a calculation with all the electrons."}, "notes": ["A Bader charge is not an oxidation state: in a salt it's usually smaller, and in an alloy it also counts how the atoms share the space.", "Our own script averages the atoms' charges, and gives any maximum of the density on a bond between two like atoms of a non-metal or metalloid to those atoms.", "Electrons between the atoms, as in an electride, count as an atom's unless the density has a maximum there.", "The values leave out spin–orbit coupling."], "values": {"mean_charges_e": {"La": 1.5, "Ag": -0.29, "Sn": -0.35}, "mean_basin_volumes_Å3": {"La": 22.3, "Ag": 19.8, "Sn": 27.9}}, "structure": {"cell": {"a": 8.026}, "sites": [["La", "4a", 0, 0, 0], ["Ag", "16e", 0.6249, 0.6249, 0.6249], ["Sn", "4c", 0.25, 0.25, 0.25]], "relaxed_in": "r²SCAN", "starting_structure": "a calculated one from the Alexandria database"}, "ground_state": {"method": "r²SCAN", "program": "our DFT code", "energy_above_hull_meV_per_atom": 133, "magnetic_order": "none"}, "run_times": {"this_property": ["Our DFT code, r²SCAN single point with Bader charges (6 atoms, 9×9×9 k-mesh): 14 s on 4 vCPUs (AMD EPYC)."]}}